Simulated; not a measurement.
{"formula": "LaTiPt2Zn", "space_group": "I-4m2", "property": "magnetic ground state among collinear orders", "method": {"name": "r²SCAN", "program": "dft", "known_error": "On metals with no moment on V to Ni or in an f shell in our tests, it told rightly whether a magnet has a net moment or is an antiferromagnet in 4 of 7, gave moments to 7 of 18 that have no magnetic order, and made weak magnets' moments several times too large. Its competing phases and elements may have used any of our builds. Put on one zero, their energies agreed within 0.13 meV per atom in nine of ten, but about one magnetic run in fifty ended in another state."}, "notes": ["The moments are spins alone, and a site's is that within a sphere whose radius is about 0.4 of its atom's shortest bond.", "The polarisation is averaged over about 0.1 eV.", "The values leave out spin–orbit coupling."], "caution": "Some of these results are doubtful; see the notes after them.", "structure": {"cell": {"a": 4.067, "c": 11.988}, "sites": [["La", "2a", 0, 0, 0], ["Ti", "2c", 0, 0.5, 0.25], ["Pt", "4e", 0, 0, 0.3853], ["Zn", "2d", 0, 0.5, 0.75]], "relaxed_in": "r²SCAN", "starting_structure": "a calculated one from the Alexandria database"}, "values": {"magnetic_order": "ferromagnetic", "kind_of_order_is_decided_in_this_method": true, "net_moment_μB_per_formula_unit": 0.52, "magnetisation_T": 0.061, "site_moments_μB": {"La": 0.04, "Ti": 0.27}, "spin_polarisation_at_fermi_level_percent": 21, "list_of_orders": [{"order": "parallel spins", "energy_meV_per_magnetic_atom": 0}, {"order": "spins opposed in all of the Ti–Ti pairs at 4.07 Å", "energy_meV_per_magnetic_atom": 0.9}, {"order": "no moments", "energy_meV_per_magnetic_atom": 2.0}]}, "ground_state": {"method": "r²SCAN", "program": "dft", "energy_above_hull_meV_per_atom": 52}, "notes_on_the_results": {"notes": ["By their coarse meshes of k-points, the list's energies can be several meV off.", "DFT often gives a metal weak moments that the real one lacks, so this one's may not be real.", "This is the lowest state found from five collinear starts. The list's distances and energies, per Ti, are from rougher runs with fewer k-points, on the structure relaxed from parallel spins. With the full k-points, and relaxed only where that promised a gain, the best other state lies 4.3 meV per Ti higher.", "Its states at the Fermi level have no value with spin–orbit coupling, since the ground state and the further runs with it and without it don't all have the same net moment, which may or may not be the coupling's doing."]}}